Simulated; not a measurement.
{"series": "Reduction of M(V) with 3 × fluoride, at a net charge of −1, to M(IV), with no proton", "what_changes": "the element M", "about": "These values are gathered from the members' own records, and the series may have further members that aren't given here. A pair of members is compared in the methods that have both. The methods disagree on it if two put it in opposite orders, each by more than any stated margin, and it's otherwise too close to tell if one is within that margin. Signs are counted likewise. A percentage is null where the mean size is within the margin. Agreement between methods doesn't show that they're right.", "quantities": [{"quantity": "standard potential against the hydrogen electrode, in V, with 12 outer waters", "methods_and_checks": ["Single points in def2-TZVPD and SMD water, with any CCSD(T) in a local approximation (DLPNO) and near its basis limit, on B3LYP-D4's structures and vibrations of the lowest forms that a learned potential proposed, at 25 °C. Any CCSD(T) has ωB97M-V's outer waters. All methods share their arrangements, which scatter by about 6 kJ/mol a solute, so small differences between members may be chance. Against 76 potentials that were measured, or follow from measured constants, ωB97M-V's values with 12 outer waters were 0.20 V off on average (34% of their mean size), with a mean error of +0.12. The other methods' average misses were: PBE0-D3(BJ) 0.19, r²SCAN-D4 0.31, CCSD(T) 0.08 (on 12). Between like-charged cases that differ only in the ion or the ligand, the 104 changes were off by 35% of their measured mean size, and 96% of the 83 of 0.2 V or more had the right sign. Within one oxidation state, the 46 changes were off by 14% of their measured mean size, and 100% of the 35 of 0.2 V or more had the right sign. The check of ωB97M-V, whose marks were 0.3 V, 50% and 85%, was passed."], "members": [{"member": "V", "note": "[VOF₃(OH)(H₂O)]⁻ + e⁻ ⇌ [VOF₃(OH)]²⁻ + H₂O.", "ωB97M-V": 0.93, "PBE0-D3(BJ)": 0.89, "r²SCAN-D4": 0.26}, {"member": "Mo", "note": "[MoOF₃(OH)(H₂O)]⁻ + e⁻ ⇌ [MoF₃(OH)₃]²⁻. Its record lists a doubt.", "ωB97M-V": -0.56, "PBE0-D3(BJ)": -0.55, "r²SCAN-D4": -0.79}, {"member": "W", "note": "[WOF₃(OH)(H₂O)]⁻ + e⁻ ⇌ [WF₃(OH)₃]²⁻.", "ωB97M-V": -1.18, "PBE0-D3(BJ)": -1.2, "r²SCAN-D4": -1.4}], "agreement": {"margin": 0.05, "all methods": {"on_each_member's_sign": {"agree": 3, "disagree": 0}, "on_each_pair's_order": {"agree": 3, "disagree": 0}}, "PBE0-D3(BJ) against ωB97M-V": {"on_each_member's_sign": {"agree": 3, "disagree": 0}, "on_each_pair's_order": {"agree": 3, "disagree": 0}, "mean_difference": -0.0167, "mean_absolute_difference_as_percent_of_the_mean_size": 2.6, "mean_absolute_difference_in_changes_between_members_as_percent_of_their_mean_size": 2.4}, "r²SCAN-D4 against ωB97M-V": {"on_each_member's_sign": {"agree": 3, "disagree": 0}, "on_each_pair's_order": {"agree": 3, "disagree": 0}, "mean_difference": -0.373, "mean_absolute_difference_as_percent_of_the_mean_size": 41.9, "mean_absolute_difference_in_changes_between_members_as_percent_of_their_mean_size": 21.3}}}, {"quantity": "standard potential against the hydrogen electrode, in V, with no outer waters", "methods_and_checks": ["Single points in def2-TZVPD and SMD water, with any CCSD(T) in a local approximation (DLPNO) and near its basis limit, on B3LYP-D4's structures and vibrations of the lowest forms that a learned potential proposed, at 25 °C. Each species' form was chosen by ωB97M-V, allowing for outer waters, and so needn't be its lowest without them, or in another method. Against 76 potentials that were measured, or follow from measured constants, ωB97M-V's values with no outer waters were 0.47 V off on average (83% of their mean size), with a mean error of +0.43. The other methods' average misses were: PBE0-D3(BJ) 0.36, r²SCAN-D4 0.27, LC-ωPBE-D3(BJ) 0.44, CCSD(T) 0.29 (on 12). Between like-charged cases that differ only in the ion or the ligand, the 104 changes were off by 29% of their measured mean size, and 99% of the 83 of 0.2 V or more had the right sign. Within one oxidation state, the 46 changes were off by 18% of their measured mean size, and 100% of the 35 of 0.2 V or more had the right sign. The check of ωB97M-V, whose marks were 0.3 V, 50% and 85%, was missed."], "members": [{"member": "V", "note": "[VOF₃(OH)(H₂O)]⁻ + e⁻ ⇌ [VOF₃(OH)]²⁻ + H₂O.", "ωB97M-V": 0.69, "PBE0-D3(BJ)": 0.4, "r²SCAN-D4": -0.22, "LC-ωPBE-D3(BJ)": 0.57}, {"member": "Mo", "note": "[MoOF₃(OH)(H₂O)]⁻ + e⁻ ⇌ [MoF₃(OH)₃]²⁻. Its record lists a doubt.", "ωB97M-V": -0.9, "PBE0-D3(BJ)": -1.16, "r²SCAN-D4": -1.38, "LC-ωPBE-D3(BJ)": -0.99}, {"member": "W", "note": "[WOF₃(OH)(H₂O)]⁻ + e⁻ ⇌ [WF₃(OH)₃]²⁻.", "ωB97M-V": -1.4, "PBE0-D3(BJ)": -1.63, "r²SCAN-D4": -1.8, "LC-ωPBE-D3(BJ)": -1.48}], "agreement": {"margin": 0.05, "all methods": {"on_each_member's_sign": {"agree": 2, "disagree": 1}, "on_each_pair's_order": {"agree": 3, "disagree": 0}}, "PBE0-D3(BJ) against ωB97M-V": {"on_each_member's_sign": {"agree": 3, "disagree": 0}, "on_each_pair's_order": {"agree": 3, "disagree": 0}, "mean_difference": -0.26, "mean_absolute_difference_as_percent_of_the_mean_size": 26.1, "mean_absolute_difference_in_changes_between_members_as_percent_of_their_mean_size": 2.9}, "r²SCAN-D4 against ωB97M-V": {"on_each_member's_sign": {"agree": 2, "disagree": 1}, "on_each_pair's_order": {"agree": 3, "disagree": 0}, "mean_difference": -0.597, "mean_absolute_difference_as_percent_of_the_mean_size": 59.9, "mean_absolute_difference_in_changes_between_members_as_percent_of_their_mean_size": 24.4}, "LC-ωPBE-D3(BJ) against ωB97M-V": {"on_each_member's_sign": {"agree": 3, "disagree": 0}, "on_each_pair's_order": {"agree": 3, "disagree": 0}, "mean_difference": -0.0967, "mean_absolute_difference_as_percent_of_the_mean_size": 9.7, "mean_absolute_difference_in_changes_between_members_as_percent_of_their_mean_size": 1.9}}}]}